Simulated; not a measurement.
{"formula": "CuRh2O4", "space_group": "I4_1/amd", "property": "magnetocrystalline anisotropy and orbital moments", "method": {"name": "r²SCAN with spin–orbit coupling, by second variation with a local stand-in for r²SCAN's exchange–correlation kernel in the spins' response", "program": "dft", "known_error": "On 20 ferromagnetic metals in our tests, given their measured structures and orders, it had the measured easy direction for 15 and the anisotropy constant within a factor of two for 10, but another order can reverse its sign."}, "notes": ["These values belong to the calculated collinear order, which may well not be the real one, and another order would have others.", "The finest k-mesh has 2,744 points, with 92 empty bands and a smearing of 0.1 eV.", "The remaining notes are on the crystal's structure and ground state.", "A real form can lie above another if it is made at high pressure or temperature. DFT can also misrank two forms, as r²SCAN puts rutile above anatase, and hcp Co above bcc.", "r²SCAN binds monovalent Cu in oxides too weakly against divalent Cu and the metal, by about 0.1 eV for each Cu atom in our test against measurement. So it makes Cu₂O unstable against CuO and Cu, though the real one is stable.", "Without a U, r²SCAN can turn an insulating oxide or halide with moments into a metal.", "r²SCAN can give a metal moments that are too large, or that the real one lacks, and can choose the wrong order."], "caution": "The crystal's structure or ground state is in some doubt; see the notes after the results.", "values": {"anisotropy_constant_MJ_per_m3": null}, "structure": {"origin_choice": 2, "cell": {"a": 6.155, "c": 8.045}, "sites": [["Cu", "4a", 0, 0.75, 0.125], ["Rh", "8d", 0, 0, 0.5], ["O", "16h", 0, 0.0326, 0.2473]], "relaxed_in": "r²SCAN", "starting_structure": "a measured one from the Crystallography Open Database"}, "measured": ["The measured direction of the moments of its Cu atoms is in the basal plane, turning in a helix along c, at 4 K, by neutron diffraction, on a powder (Ge et al., arXiv:1706.05881, 2017).", "A measured direction is that of the real order, which may not be the calculated one, and can change with temperature."], "ground_state": {"method": "r²SCAN", "program": "dft", "energy_above_hull_meV_per_atom": 19, "magnetic_order": "ferromagnetic"}, "notes_on_the_results": {"notes": ["None of the figures below is given as a value, since it is an oxide or a halide that comes out as a metal, which is often false and then spoils the anisotropy.", "Spin–orbit coupling is added to the collinear state by second variation. In r²SCAN the spin moments within atomic spheres are Cu 0.43, Rh 0.12, O 0.07 μB. The net spin moment gives μ₀M = 0.15 T.", "The easy axis comes out as c. Spins at right angles to it, along a, cost 0.090 meV per magnetic atom more, so K = 0.190 MJ/m³, to within about 0.026 from the k-points and their smearing.", "Orbital moments within atomic spheres, in second variation, with the spins along c and then along a, and positive where parallel to the atom's spin: Cu 0.068 and 0.019; Rh 0.013 and 0.017; O 0.001 and 0.003 μB.", "The remaining notes are on the crystal's structure and ground state.", "The crystal lies 19 meV per atom above another structure of this formula, one built by analogy with a form of NaRh₂O₄, in space group Pnma."]}, "run_times": {"this_property": ["r²SCAN single point with force-theorem magnetic anisotropy, 2 runs (14 atoms, 7×7×7 k-mesh, spin-polarised): 45 s and 1.9 min (14×14×14 k-mesh for the non-self-consistent bands) on 16 vCPUs.", "pymatgen, Ewald sums of magnetic dipoles: 1 s on 4 vCPUs (AMD EPYC).", "Together these used 43 vCPU-minutes."]}}